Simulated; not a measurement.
{"formula": "CeNCl", "space_group": "R-3m", "property": "electric field gradients and quadrupole couplings", "method": {"name": "r²SCAN+rVV10", "program": "dft", "known_error": "In our tests on 74 crystals, 83 quadrupole couplings of various elements lay typically 10% from the measured ones, and within 25% four times in five, though small ones can be far off."}, "notes": ["The gradients are for atoms at rest. Vzz is the tensor's principal value of largest size. A coupling is the size of eQVzz/h, for the isotope's tabulated quadrupole moment Q (Stone, IAEA, INDC(NDS)-0833, 2021).", "Spin–orbit coupling is left out, which can move the gradients at and beside Ce. In our tests it moved some heavy elements' by next to nothing, and Bi's in Bi₂Se₃ by over half.", "The remaining notes are on the crystal's structure and ground state.", "The gap in r²SCAN+rVV10 is typically 20 to 30% too narrow, by our tests."], "caution": "The crystal's structure or ground state is in some doubt; see the notes after the results.", "values": {"sites": {"Ce": {"Vzz_1e21_V_per_m2": 1.85, "asymmetry": 0.0}, "N": {"Vzz_1e21_V_per_m2": -0.5, "asymmetry": 0.0, "isotope": "14N", "quadrupole_coupling_size_MHz": 0.245, "highest_NQR_line_MHz": 0.184}, "Cl": {"Vzz_1e21_V_per_m2": 1.22, "asymmetry": 0.0, "Vzz_axis": "along c", "isotope": "35Cl", "quadrupole_coupling_size_MHz": 2.41, "highest_NQR_line_MHz": 1.2}}}, "structure": {"cell": {"a": 3.891, "c": 28.073}, "sites": [["Ce", "6c", 0, 0, 0.2175], ["N", "6c", 0, 0, 0.1363], ["Cl", "6c", 0, 0, 0.385]], "relaxed_in": "r²SCAN+rVV10", "starting_structure": "a calculated one from the Alexandria database"}, "ground_state": {"method": "r²SCAN+rVV10", "program": "dft", "energy_above_hull_meV_per_atom": 61, "magnetic_order": "none"}, "notes_on_the_results": {"notes": ["By Löwdin's projections, Cl's p orbital along the axis of Vzz holds 1.78 electrons, and the two across it 1.79 each on average. These counts move charge from anions to cations, so they compare only between sites with like neighbours, and to about 0.03 electron. In our tests an imbalance of under 0.2 electron followed the gradient poorly.", "The remaining notes are on the crystal's structure and ground state.", "The crystal lies 61 meV per atom above another structure of this formula, one built by analogy with a form of UNCl, in space group P4/nmm."]}, "run_times": {"this_property": ["r²SCAN+rVV10 single point with electric field gradients (6 atoms, 432 k-points): 32 s on 4 vCPUs (Intel Xeon).", "r²SCAN+rVV10 single point (6 atoms, 432 k-points): 32 s on 4 vCPUs (Intel Xeon).", "Together these used 4.3 vCPU-minutes."]}}